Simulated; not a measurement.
{"formula": "Na3EuTi2Nb2O12", "space_group": "P1", "property": "Bader charges", "method": {"name": "r²SCAN, with Bader's analysis of the density", "program": "our DFT code", "known_error": "In our tests on over 100 crystals, our DFT code's and VASP's mean charges of an element differed by 0.01 e in the median, and by about 0.3 e at most, in perchlorates, where our DFT code's match a calculation with all the electrons."}, "notes": ["Sites are numbered by element in the order of the structure's list, and are given only where an element's atoms differ by 0.05 e or more.", "A Bader charge is not an oxidation state: in a salt it's usually smaller, and in an alloy it also counts how the atoms share the space.", "Our own script averages the atoms' charges, and gives any maximum of the density on a bond between two like atoms of a non-metal or metalloid to those atoms.", "The remaining notes are on the crystal's structure and ground state.", "r²SCAN puts Eu's filled 4f levels too high, which narrows the gap of a compound of divalent Eu or closes it, and its volume can be 5% too small. It also binds trivalent Eu too weakly, by about 0.6 eV for each Eu atom beyond its usual error, in our test against measurement.", "Beside the open 4f shell of trivalent Ce, Eu or Yb, the gap in r²SCAN usually opens at the 4f levels, and was 4 to 8 times too narrow in our tests on five oxides.", "r²SCAN can choose the wrong magnetic order, or give one to a crystal that really has none."], "caution": "The crystal's structure or ground state is in some doubt; see the notes after the results.", "structure": {"cell": {"a": 5.433, "b": 5.499, "c": 7.726, "alpha": 90, "beta": 89.92, "gamma": 90.04}, "sites": [["Na", "1a", 0, 0, 0], ["Na", "1a", 0.003, 0.9496, 0.5017], ["Na", "1a", 0.4897, 0.4885, 0.0032], ["Eu", "1a", 0.4909, 0.4405, 0.5022], ["Ti", "1a", -0.0084, 0.4694, 0.2575], ["Ti", "1a", 0.5057, 0.969, 0.7506], ["Nb", "1a", -0.0067, 0.4765, 0.7616], ["Nb", "1a", 0.5022, 0.9701, 0.24], ["O", "1a", 0.0493, 0.4651, 0.0041], ["O", "1a", 0.204, 0.2157, 0.2993], ["O", "1a", 0.2047, 0.2144, 0.7032], ["O", "1a", 0.2875, 0.6972, 0.2897], ["O", "1a", 0.2888, 0.6998, 0.7137], ["O", "1a", 0.4238, 0.9953, 0.999], ["O", "1a", 0.5576, 0.0038, 0.5032], ["O", "1a", 0.6889, 0.2929, 0.7682], ["O", "1a", 0.6918, 0.2945, 0.2364], ["O", "1a", 0.7816, 0.7888, 0.7869], ["O", "1a", 0.7856, 0.786, 0.2131], ["O", "1a", 0.9127, 0.5212, 0.4994]], "relaxed_in": "r²SCAN", "starting_structure": "a calculated one from the Materials Project"}, "values": {"mean_charges_e": {"Na": 0.89, "Eu": 2.09, "Ti": 2.35, "Nb": 2.85, "O": -1.26}, "charges_of_unlike_sites_e": {"O1": -1.25, "O2": -1.26, "O3": -1.26, "O4": -1.28, "O5": -1.28, "O6": -1.26, "O7": -1.28, "O8": -1.27, "O9": -1.27, "O10": -1.24, "O11": -1.22, "O12": -1.28}, "mean_basin_volumes_Å3": {"Na": 8.0, "Eu": 14.3, "Ti": 6.9, "Nb": 9.0, "O": 13.4}}, "ground_state": {"method": "r²SCAN", "program": "our DFT code", "energy_above_hull_meV_per_atom": 11, "magnetic_order": "ferromagnetic", "kind_of_order_is_decided_in_this_method": false}, "notes_on_the_results": {"notes": ["The remaining notes are on the crystal's structure and ground state.", "Its Eu has a moment of about 6 μB, which marks it as trivalent, or nearly so. The real trivalent ion has no moment in its ground state, since its orbital moment, which is left out here, cancels its spin. r²SCAN also puts its one empty majority-spin 4f level at or just above the Fermi level, which closes any real gap or makes it far too narrow.", "The magnetic order is undecided, since the lowest states are too close to rank with confidence."]}, "run_times": {"this_property": ["Our DFT code, r²SCAN single point with Bader charges (20 atoms, 196 k-points, spin-polarised): 4.2 min on 16 vCPUs (Intel Xeon)."]}}